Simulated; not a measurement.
{"formula": "CoO", "space_group": "P6_3mc", "property": "lattice thermal conductivity", "of": {"temperature_K": 600}, "method": {"name": "the phonons' Boltzmann equation with three-phonon, four-phonon and isotope scattering but none by spins, and wave-like tunnelling between branches, on forces from r²SCAN+U", "program": "The DFT code, phono3py 4.13 and FourPhonon 1.3, with our own scripts for the force constants", "known_error": "In our tests near 300 K, some in PBEsol, crystals that were too anharmonic for this method or had imaginary modes came out at 0.3 to 4 times the measured value."}, "notes": ["Wavevectors q are in the reciprocal axes of the conventional cell.", "The remaining notes are on the crystal's structure and ground state.", "A non-collinear magnetic order, of which none was calculated, may be lower.", "In our tests on oxides, the gap in r²SCAN with a U missed measured ones by 0.5 eV on average, and was about as often too wide as too narrow.", "r²SCAN+U can choose the wrong magnetic order, or give one to a crystal that really has none."], "caution": "Some of these results are doubtful; see the notes after them.", "values": {"conductivity_W_per_m_K": null}, "structure": {"cell": {"a": 3.246, "c": 5.233}, "sites": [["Co", "2b", "1/3", "2/3", 0], ["O", "2b", "1/3", "2/3", 0.3799]], "relaxed_in": "r²SCAN+U (U = 2.3 eV on Co)", "starting_structure": "a calculated one from the Materials Project"}, "ground_state": {"method": "r²SCAN+U", "program": "dft", "energy_above_hull_meV_per_atom": 0, "magnetic_order": "antiferromagnetic"}, "notes_on_the_results": {"notes": ["The conductivity isn't settled, since in displacements as large as thermal motion's at 600 K the cubic forces are 30.3% of the harmonic ones, and we trust force constants of the lattice at rest only up to 30%. Its phonons' widths are on average 1.8% of their frequencies. The fitted force constants give no imaginary phonon.", "The solution itself came to 21.0 W/(m K), as a mean over directions. That and the figures below may be far off, and count as no values. In our tests, crystals that were too anharmonic mostly came out at 0.4 to 0.9 times their measured conductivities, but CuI at 4 times. The force constants were fitted to the forces in 40 randomly displaced supercells, with Born charges found by perturbation theory with PBEsol+U, on the crystal as relaxed in that, with a U of 3.32 eV on Co.", "By direction, the solution came to 20.2 W/(m K) in the plane of a and b, and 22.6 along c.", "The forces are those of the antiferromagnetic state that was calculated, at 0 K. Its spins or orbitals then have less symmetry than the crystal, so the fit averages the force constants over their domains, and misses the harmonic forces by 3.1%. Heat that the spins carry is left out, and so is their scattering of phonons. That scattering would lower the lattice's part, above all where the spins are disordered. In our test at 300 K, MnF₂, MnO and MnTe, and NiO and Fe₂O₃ with a U, came out at 0.7 to 1.4 times their measured conductivities, but Cr₂O₃ at 3.4 times.", "The heat capacity is 3.26 MJ/(m³ K). In displacements as large as classical thermal motion's, the cubic forces are 30% of the harmonic ones. The strongest bonds set that figure, which says little of a loosely held atom. Over all the modes, most of which carry little heat, the phonons' widths are on average 1.8% of their frequencies. Four-phonon collisions make 30% of the scattering of those that carry the heat.", "Half of the heat is carried by phonons below 86 cm⁻¹, and nine tenths below 158, in a spectrum that reaches 564 and whose widest gap runs from 277 to 421. Half is carried by free paths of over 28 nm, in modes that hold 3.3% of the heat capacity. Half is carried by phonons that are faster than 2.6 km/s, and half by those that live longer than 8.7 ps. These medians follow whichever modes still carry the heat, so more scattering can raise them.", "By frequency, in steps of 25 cm⁻¹ from zero, the shares of the heat are 5, 18, 19, 15, 16, 14, 5, 2 and 2%, with 4% above 225. By branch, counted from the lowest at each wavevector, the first 6 carry 19, 27, 29, 12, 11 and 1%, and the other 6 together 1%.", "These are the 8 modes with the largest shares of the heat on this mesh of 3,971 wavevectors, each with its number of equivalent wavevectors, its frequency, speed and lifetime, and their joint share: branch 3 at q = (1/19, 0, 0), ×6, 38 cm⁻¹, 6.0 km/s, 160 ps, 6.5%; branch 3 at q = (1/19, 0, 1/11), ×12, 51 cm⁻¹, 5.9 km/s, 72 ps, 5.0%; branch 3 at q = (0, 0, 1/11), ×2, 38 cm⁻¹, 6.5 km/s, 190 ps, 3.1%; branch 2 at q = (1/19, 0, 1/11), ×12, 23 cm⁻¹, 3.4 km/s, 76 ps, 1.7%; branch 2 at q = (1/19, 0, 0), ×6, 16 cm⁻¹, 2.5 km/s, 200 ps, 1.4%; branch 3 at q = (1/19, 1/19, 1/11), ×12, 74 cm⁻¹, 5.8 km/s, 23 ps, 1.3%; branch 3 at q = (1/19, 1/19, 0), ×6, 65 cm⁻¹, 5.8 km/s, 42 ps, 1.2%; branch 3 at q = (1/19, 0, 2/11), ×12, 79 cm⁻¹, 5.9 km/s, 21 ps, 1.2%. The modes nearest Γ also stand for the longer waves that the mesh misses, so their shares, and those of the lowest frequencies, depend on the mesh. The four-phonon rates are sampled at random, so the lifetime and share of a mode that is scattered mostly that way can be far off.", "It would be 53% higher without four-phonon scattering, the same with one isotope of each element, and 4% lower by relaxation times, which treat every collision as resisting the flow. Tunnelling between modes gives 1% of it, or 0.15 W/(m K), which is left out of the shares of the heat above. Our own correction for the longest sound waves, which phono3py's mesh samples poorly, gives 8% of the conductivity. In grains of 100 nm, whose walls scatter every phonon, it is 13.4 W/(m K), or 64% as much. Of the heat in those grains, tunnelling aside, half is carried below 110 cm⁻¹ and nine tenths below 184, and the lowest three branches carry 65%. With the bulk crystal's tunnelling, the conductivity within such a grain is 12.7 W/(m K) along a, 12.7 along b and 14.7 along c.", "By the fitted force constants, the lowest optical mode at Γ is 88 cm⁻¹, moving the atoms mostly perpendicular to c, with 82% of its kinetic energy on Co and 18% on O; and the lowest mode of the waves that double the cell, at A, is 66 cm⁻¹, moving the atoms mostly perpendicular to c, with 80% of its kinetic energy on Co and 20% on O.", "A separate calculation of its harmonic spectrum, by frozen waves, found no imaginary mode at its own wavevectors.", "The remaining notes are on the crystal's structure and ground state.", "The lowest calculated mixture of competing phases rests on the fitted energy of Co, with which that metal's compounds are usually off by 0.1 eV for each of its atoms, and seldom by over 0.3. Alloys and other metal-rich compounds of Co are left out in r²SCAN+U, and one of them might lower the mixture."]}, "run_times": {"this_property": ["Drawing of randomly displaced supercells: 1 s on 4 vCPUs (Intel Xeon).", "r²SCAN+U single point, 44 runs (spin-polarised): from 33 s (48 atoms, 12 k-points) to 2.4 min (80 atoms, 18 k-points) on 16 vCPUs (AMD EPYC), summing to 47 min.", "PBEsol+U single point, 6 runs (16 atoms, spin-polarised): from 12 s (48 k-points) to 38 s (256 k-points) on 4 vCPUs (AMD EPYC), summing to 2.0 min.", "PBEsol+U search for the lowest filling of the orbitals, 2 runs (16 atoms, 3×3×3 k-mesh, spin-polarised, light settings): 19 to 57 s each on 4 vCPUs (AMD EPYC).", "PBEsol+U relaxation (16 atoms, 96 k-points, spin-polarised, 6 steps): 16 s on 16 vCPUs (AMD EPYC).", "PBEsol+U single point with band energies (16 atoms, 200 k-points, bands at 142 k-points, spin-polarised): 28 s on 16 vCPUs (AMD EPYC).", "PBEsol+U single point with band energies (16 atoms, 200 k-points, bands at 4 k-points, spin-polarised): 42 s on 4 vCPUs (AMD EPYC).", "PBEsol+U DFPT permittivity and Born charges with their ground state (16 atoms, 120 k-points, 480-point k-mesh for the field's response in a reduced basis, spin-polarised): 6.7 min on 16 vCPUs (AMD EPYC).", "phono3py and FourPhonon, phonon Boltzmann transport with three-phonon scattering and randomly sampled four-phonon processes, after a fit of force constants to given forces (4 atoms, 3,971 three-phonon q-points): 2.9 min on 16 vCPUs (Intel Xeon).", "Together these used 16 vCPU-hours."]}}